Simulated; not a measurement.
{"formula": "LiMgAlH6", "space_group": "P321", "property": "band gap under pressure", "method": {"name": "r²SCAN, from cells of slightly less and more volume with the shape and atoms relaxed, at 0 K", "program": "dft", "known_error": "In our tests of r²SCAN on nine mostly stiff crystals without moments, the gap's dE/d ln V was on average 1.0 eV from the measured one and its dE/dP 7 meV per GPa, though a soft crystal's error per GPa can be many times that."}, "notes": ["The remaining notes are on the crystal's structure and ground state.", "The gap in r²SCAN is typically 20 to 30% too narrow, by our tests."], "values": {"gap_slope_with_pressure_meV_per_GPa": 80.5, "gap_slope_with_log_volume_eV": -3.82, "least_direct_gap_slope_with_log_volume_eV": -3.78, "hydrostatic_bulk_modulus_GPa": 47.5}, "structure": {"cell": {"a": 7.949, "c": 4.348}, "sites": [["Li", "3e", 0.2955, 0, 0], ["Mg", "3f", 0.6374, 0, 0.5], ["Al", "1b", 0, 0, 0.5], ["Al", "2d", "1/3", "2/3", 0.0034], ["H", "6g", 0.0941, 0.8852, 0.2812], ["H", "6g", 0.127, 0.5461, 0.2294], ["H", "6g", 0.2222, 0.7625, 0.7789]], "relaxed_in": "r²SCAN", "starting_structure": "a calculated one from the Materials Project"}, "ground_state": {"method": "r²SCAN", "program": "dft", "energy_above_hull_meV_per_atom": 0, "band_gap_eV": 4.06, "magnetic_order": "none"}, "notes_on_the_results": {"notes": ["With 2% less and more volume (steps of 0.02 in ln V), and the shape and atoms relaxed, the pressure changes by +0.98 and −0.92 GPa, which is a bulk modulus of 47.5 GPa. Each 1% of volume changes a by 0.31% and c by 0.38%.", "The r²SCAN gap changes by +75 meV when squeezed and by −78 meV when stretched, so dE/d ln V is −3.82 eV and dE/dP is 80.5 meV per GPa.", "The least direct gap changes by +73 meV when squeezed and by −78 meV when stretched, so its dE/d ln V is −3.78 eV and its dE/dP is 79.6 meV per GPa."]}, "run_times": {"this_property": ["r²SCAN relaxation in a fixed cell, 5 runs (27 atoms, 243 k-points): from 9 s (1 step) to 24 s (4 steps) on 16 vCPUs (AMD EPYC), summing to 77 s.", "r²SCAN single point with band energies, 3 runs (27 atoms, 36 k-points, bands at 41 k-points): 7 s each on 16 vCPUs (AMD EPYC), summing to 21 s.", "Together these used 26 vCPU-minutes."]}}